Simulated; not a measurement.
{"formula": "BaSr2FeO5", "space_group": "Immm", "property": "phonon spectrum", "method": {"name": "harmonic phonons by finite displacements in r²SCAN+U", "program": "Our DFT code for the forces and phonopy 4.13 for the interpolation, with our own scripts for the force constants and sums", "known_error": "In our tests of r²SCAN, 11 of 136 crystals with a measured structure had an imaginary mode, and in 7 crystals whose lowest mode was at 20i to 73i cm⁻¹, VASP's lay within 9 cm⁻¹ of it."}, "notes": ["The force constants are from frozen waves at 5 distinct wavevectors, on a superlattice that is at least 7 Å across.", "The electrons are smeared by 0.15 eV, which weakens any anomaly that comes from the Fermi surface.", "The zone's boundary is listed only where a wave doubles the cell.", "r²SCAN can invent an imaginary mode in a magnetic metal: in our test it gave a stable ferromagnet (hcp Co) a large one, in two programs.", "The k-points can move a metal's low modes far: in our tests a denser mesh raised one by half in one metal, and made a large imaginary one real in another.", "The dispersion's lines are in the reciprocal axes of the conventional cell, and run from Γ up to the wave that doubles the primitive cell. A point with * is interpolated, which is least sure for the lowest branches, and can make a real mode imaginary. On a superlattice under 10 Å across, a low mode with * can be off by half or more, as one was in our test of HfVGe.", "A negative frequency is an imaginary one.", "Wavevectors q are in the reciprocal axes of the conventional cell.", "The remaining notes are on the crystal's structure and ground state.", "r²SCAN+U can choose the wrong magnetic order, or give one to a crystal that really has none."], "caution": "Some of these results are doubtful; see the notes after them.", "structure": {"cell": {"a": 3.848, "b": 5.944, "c": 11.715}, "sites": [["Ba", "2a", 0, 0, 0], ["Sr", "4j", 0.5, 0, 0.2891], ["Fe", "2c", 0.5, 0.5, 0], ["O", "2d", 0.5, 0, 0.5], ["O", "8l", 0, 0.2322, 0.3758]], "relaxed_in": "r²SCAN+U (U = 2.5 eV on Fe)", "starting_structure": "a calculated one from the Alexandria database"}, "values": {"has_imaginary_modes": true, "most_imaginary_frequency_cm-1": -259, "most_imaginary_at": "q = (1/2, 1/2, 0)", "highest_frequency_cm-1": 539, "optical_frequencies_at_gamma_cm-1": [68, 99, 116, 139, 164, 173, 181, 188, 203, 241, 254, 262, 278, 301, 301, 302, 326, 329, 386, 396, 424, 501, 504, 539], "frequencies_at_zone_boundary_cm-1": {"q = (1/2, 1/2, 0)": [-259, -186, 86, 87, 101, 117, 132, 160, 164, 168, 175, 207, 210, 210, 230, 274, 280, 290, 320, 329, 334, 359, 400, 402, 407, 454, 478], "q = (1/2, 0, 1/2)": [-202, -62, 82, 89, 130, 139, 140, 141, 155, 160, 164, 198, 201, 215, 226, 241, 298, 298, 312, 313, 340, 368, 375, 382, 432, 479, 482], "q = (0, 1/2, 1/2)": [-188, 58, 74, 82, 92, 116, 124, 138, 154, 171, 185, 188, 221, 250, 265, 281, 287, 292, 306, 339, 340, 378, 406, 420, 452, 495, 539], "q = (0, 0, 1)": [19, 54, 62, 66, 93, 94, 108, 136, 144, 166, 182, 187, 190, 245, 246, 248, 275, 289, 302, 304, 337, 362, 409, 464, 466, 499, 539]}, "dispersion_cm-1": {"(ζ, 0, 0)": {"ζ = 0": [0, 0, 0, 68, 99, 116, 139, 164, 173, 181, 188, 203, 241, 254, 262, 278, 301, 301, 302, 326, 329, 386, 396, 424, 501, 504, 539], "ζ = 1/2*": [-201, -43, 82, 88, 126, 140, 144, 145, 156, 158, 166, 196, 202, 213, 228, 246, 275, 300, 312, 331, 335, 368, 375, 386, 424, 460, 501], "ζ = 1": [19, 54, 62, 66, 93, 94, 108, 136, 144, 166, 182, 187, 190, 245, 246, 248, 275, 289, 302, 304, 337, 362, 409, 464, 466, 499, 539]}, "(0, ζ, 0)": {"ζ = 0": [0, 0, 0, 68, 99, 116, 139, 164, 173, 181, 188, 203, 241, 254, 262, 278, 301, 301, 302, 326, 329, 386, 396, 424, 501, 504, 539], "ζ = 1/2*": [-166, 56, 63, 76, 101, 123, 125, 143, 155, 167, 188, 194, 195, 251, 269, 281, 288, 291, 306, 310, 363, 367, 407, 413, 478, 482, 539], "ζ = 7/12*": [-182, 57, 70, 81, 96, 114, 119, 148, 158, 165, 188, 191, 191, 249, 271, 282, 287, 292, 303, 305, 349, 361, 406, 436, 474, 479, 539], "ζ = 1": [19, 54, 62, 66, 93, 94, 108, 136, 144, 166, 182, 187, 190, 245, 246, 248, 275, 289, 302, 304, 337, 362, 409, 464, 466, 499, 539]}, "(0, 0, ζ)": {"ζ = 0": [0, 0, 0, 68, 99, 116, 139, 164, 173, 181, 188, 203, 241, 254, 262, 278, 301, 301, 302, 326, 329, 386, 396, 424, 501, 504, 539], "ζ = 1/2*": [14, 41, 72, 74, 86, 113, 130, 152, 178, 181, 187, 189, 204, 243, 258, 267, 292, 296, 301, 303, 334, 367, 399, 446, 483, 504, 539], "ζ = 1": [19, 54, 62, 66, 93, 94, 108, 136, 144, 166, 182, 187, 190, 245, 246, 248, 275, 289, 302, 304, 337, 362, 409, 464, 466, 499, 539]}}, "density_of_states": {"bin_width_cm-1": 40, "percent_of_modes": [1, 5, 12, 9, 14, 9, 7, 11, 8, 7, 5, 4, 4, 1], "percent_imaginary": 4.3}, "mean_frequency_cm-1": null, "zero_point_energy_meV_per_atom": null, "vibrational_entropy_J_per_K_mol_atoms": null, "isochoric_heat_capacity_J_per_K_mol_atoms": null}, "ground_state": {"method": "r²SCAN+U", "program": "our DFT code", "energy_above_hull_meV_per_atom": 39, "magnetic_order": "ferromagnetic"}, "notes_on_the_results": {"notes": ["The imaginary modes weren't calculated again with more k-points, although too few can make one where the bands are steep.", "There are imaginary modes at 3 of the 5 wavevectors that were calculated. The lowest calculated mode is 259i cm⁻¹ at q = (1/2, 1/2, 0). It has 89% of its kinetic energy on O and 11% on Sr. O moves furthest. So the crystal, as calculated, would distort at 0 K.", "The sums over the modes don't count as values, since they need every mode to be real. With every imaginary mode, which is 4.3% of all, taken as a real one of the same size, the sums over the zone give a mean frequency of 248 cm⁻¹, a zero-point energy of 46.2 meV per atom, and at 298 K an entropy of 26.0 and a heat capacity of 21.7 J/(K·mol of atoms).", "It's calculated as a metal, without LO–TO splitting, so if the real crystal has a gap, the top of each band of modes may be too low.", "The forces are those of its calculated ferromagnetic order at 0 K.", "The remaining notes are on the crystal's structure and ground state.", "The crystal comes out as a metal with its U, which suits insulators: a U favours moments, and an order of charges or orbitals that would open a gap can be missed."]}, "run_times": {"this_property": ["Our DFT code, r²SCAN+U single point, 46 runs (spin-polarised): from 14 s (9 atoms, 480 k-points) to 76 s (18 atoms, 240 k-points) on 16 vCPUs (AMD EPYC), summing to 40 min.", "phonopy, phonon spectrum and thermal properties from given force constants (9 atoms): 2 s on 4 vCPUs (AMD EPYC).", "phonopy, phonon density of states from given force constants (9 atoms): 2 s on 4 vCPUs (AMD EPYC).", "phonopy, phonon dispersion from given force constants (9 atoms): 2 s on 4 vCPUs (AMD EPYC).", "Together these used 11 vCPU-hours."]}}